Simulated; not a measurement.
{"formula": "BaSr2O3", "space_group": "Immm", "property": "point defect", "of": {"defect": "Cl on O's site", "site": ["O", "4j", 0.5, 0, 0.1783]}, "method": {"name": "HSE06 supercell at one k-point, with the atoms held where r²SCAN left them after a search in PBEsol, and corrected for its size", "program": "VASP 6.6.1, with our DFT code for the band gap and the permittivities, and pydefect 0.10.1 for the correction"}, "notes": ["Charges from +1 to −1 were calculated, in a supercell of 54 atoms whose images lie 11.2 Å apart. There, at one mean-value k-point, away from Γ, VASP relaxed eleven defect structures with PBEsol, and then, with r²SCAN, the best at each charge that the defect held. A relaxation stops, often at its first step in the second functional, once it is predicted to gain under 4 meV more in the first or 8 meV in the second, and that gain is counted. One that runs out of steps may have up to 50 meV left. The size correction (after Kumagai and Oba) uses a static permittivity of 24 to 33 by axis. Of two sites it is on the one that is lowest at a charge of +1, by 0.07 eV in PBEsol. Its other charges were started only there, and on another site its levels may differ.", "Only the nearest neighbours are listed, so longer bonds may be left out.", "The remaining notes are on the crystal's structure and ground state.", "The gap in r²SCAN is typically 20 to 30% too narrow, by our tests."], "caution": "Some of these results are doubtful; see the notes after them.", "structure": {"cell": {"a": 3.726, "b": 5.301, "c": 11.267}, "sites": [["Ba", "2a", 0, 0, 0], ["Sr", "4i", 0, 0, 0.3316], ["O", "2d", 0.5, 0, 0.5], ["O", "4j", 0.5, 0, 0.1783]], "relaxed_in": "r²SCAN", "starting_structure": "a calculated one from the Alexandria database"}, "values": {"host_band_gap_eV": 3.92, "stable_charges": [1, 0], "transition_levels": [{"charges": "+1/0", "above_valence_band_eV": 3.92, "below_conduction_band_eV": 0.0, "kind": "shallow donor"}]}, "ground_state": {"method": "r²SCAN", "program": "our DFT code", "energy_above_hull_meV_per_atom": 25, "magnetic_order": "none"}, "notes_on_the_results": {"notes": ["VASP then ran HSE06 on two of the defect's structures and on the perfect cell, with the atoms held. Those are the states that were stable in r²SCAN or might become so, and the hybrid hasn't tested any other charge. The valence-band top is the perfect cell's highest level, moved by r²SCAN's step from its k-point to the true top, and the gap of 3.9 eV is HSE06's by our DFT code.", "As the Fermi level rises through the gap, the defect's charge goes from +1 to 0. (+1/0) is shallow: no deeper state of its electron was found, and a hydrogen-like model with a calculated band mass of 0.5 free-electron masses binds it by under 0.01 eV. No negative state was found to be stable in the gap.", "Counting from the valence-band top, the study from r²SCAN's energies, in the same gap, has (+1/0) shallow, under 0.01 eV from the conduction-band bottom by a hydrogen-like model.", "At a charge of +1, it has 4 Sr at 2.77 to 2.85 Å and 2 Ba at 2.98 Å, where O had 4 Sr at 2.54 to 2.65 Å and 2 Ba at 2.74 Å.", "In HSE06 some of the charge is in a band at a charge of 0, so that state is left out.", "At a charge of −1 the extra electrons spread widely from each of the search's usual starting structures that settled in PBEsol, whose conduction band lies too low. So four distorted starting structures were relaxed again at a k-point where that band lies 0.28 eV higher. None gave a settled structure with those electrons localised in the gap. A DX centre isn't ruled out.", "These further numbers aren't settled. A state at a charge of 0 isn't counted, since some of the charge is in a band. If it is counted, then by HSE06's own states, at +1 and 0, (+1/0) lies 0.03 eV inside the conduction band. The energy of so spread an electron depends on the cell. At its one k-point, the perfect crystal's lowest empty level lies 0.34 eV above the conduction-band bottom, and the electron gains up to 0.13 eV by exchange with itself.", "A shallow level's depth isn't the hybrid's own, since the model takes its mass and permittivity from the study in r²SCAN. HSE06 often makes so wide a gap too narrow, by a few tenths of an eV or, in the widest, by over 2 eV, so levels may lie further from one edge or both than is given, and one just inside the true gap may be missed.", "Another form of this crystal is 4 meV per atom lower, so this one may be unstable to a distortion that this supercell can't hold."], "on_the_method": {"known_error": "Twenty donors' levels were 0.13 eV from measured ones on average, but the eight deeper than 0.1 eV were 0.3 off and the worst 1.2."}}, "run_times": {"this_property": ["Our DFT code, r²SCAN single point (6 atoms, 72 k-points): 7 s on 4 vCPUs (AMD EPYC).", "Our DFT code, HSE06 single point with band energies (6 atoms, 72 k-points, bands at 1 k-point): 9 s on 16 vCPUs (AMD EPYC).", "Our DFT code, r²SCAN single point with band energies (6 atoms, 243 k-points, bands at 4 k-points): 8 s on 4 vCPUs (AMD EPYC).", "Our DFT code, r²SCAN DFPT Γ-point phonons, permittivity and Born charges with their ground state (6 atoms, 135 k-points, further k-points of its own for the field's response): 19 s on 16 vCPUs (AMD EPYC).", "pydefect, finite-size charge corrections, 11 runs: 2 to 3 s each on 4 vCPUs (AMD EPYC), summing to 28 s.", "Its runs, timed or not, include those on the perfect crystal, and the semilocal search for the defect's structures."]}}